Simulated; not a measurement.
{"compound": "Ti(C9H20N3)2Cl2", "formula": "C18H40Cl2N6Ti", "g_per_mol": 459.3, "ligands_with_charges_guessed_from_their_bond_lengths": {"C9H20N3": "CCN=C([N-]C(C)(C)C)N(C)C, bound by 2 N in the start", "Cl": "[Cl-], bound by 1 Cl in the start"}, "crystal": "This packing is hypothetical. The start is the measured structure of Zr(C9H20N3)2Cl2 (at 260 K, Fernández-Galán et al., 2012, doi:10.1021/om300942p; COD 4079686), with its Zr replaced by Ti. A real crystal of the compound, if there is one, may pack or join in another way, which would probably make it less volatile. Some of its sites were disordered, and only one of each was kept. As it's used here, it's in P2_1/c and is made of molecules, with 4 C18H40Cl2N6Ti in a primitive cell.", "method": "Plane-wave PAW DFT in VASP 6.6.1, at 520 eV, without spin–orbit coupling. rev-vdW-DF2 relaxed the crystal, with its cell and in its starting symmetry unless a mode at Γ proved clearly unstable, and the free molecule. r²SCAN-D4, r²SCAN+rVV10 and, in all but the dearest crystals, PBE0-D4 are single points on those structures. The compound is taken to stay this crystal and to evaporate whole: melting, other crystal forms, the loss of a ligand and decomposition weren't calculated, so a value doesn't show that it can be sublimed. Each molecule is in a cube that keeps it over 9 Å from its images, with a dipole correction. The crystal's k-mesh is 2×2×1 for its energies, in a primitive cell of 11.9×14.1×15.6 Å, and repeats over at least 10.5 Å for its relaxation. PBE0's exact exchange is cut off at 7 Å in both phases. No larger or smaller molecule was tried in the vapour. Its vibrations weren't calculated, so it has no vapour pressure, and the crystal's stability is untested.", "known_errors": ["In a check against measurements, rev-vdW-DF2 met our marks for enthalpies and temperatures, but missed our mark for changes between like compounds. They're mostly halides, carbonyls, cyclopentadienyls and β-diketonates, with no amide or alkoxide. Some vibrations, single points and gases' shapes were redone after its first scores.", "On 69 measured crystals the enthalpy's mean error was 13% in rev-vdW-DF2, 13% in r²SCAN-D4, 19% in r²SCAN+rVV10 and 11% in PBE0-D4, with biases of +8%, +3%, +17% and +3%. Part of that is the measurements', as two of one compound differ by 13% on average, in the 39 that have several. In rev-vdW-DF2 the change between 92 like pairs was off by 14 kJ/mol (81% of its mean size), with the right sign in 40 of the 53 changes of 10 kJ/mol or more.", "On 29, the kelvins at which a measured pressure is reached were off by 8%, 12%, 8% and 12%, in that order of methods, and the pressures by a mean 1.0, 1.6, 1.0 and 1.7 powers of ten. For the 16 metal-organics, hypothetical packings included, log10 of the calculated pressure over the measured one averaged +1.2, +1.9, +0.1 and +2.4, and 9 M(acac)3's entropies of sublimation were 12 to 20% too high, which r²SCAN+rVV10's high enthalpies offset.", "Hypothetical packings were off by 24% in 25 enthalpies and 15% in 6 temperatures, in rev-vdW-DF2. The worst temperature, ZrBr4's, was off by -44%.", "A second DFT program, our DFT code, repeated 44 early crystals' static energies on the same structures. It differed by a mean 1.5% in r²SCAN+rVV10, but was always lower in rev-vdW-DF2: by 4 to 7% for compounds with carbon, and by up to 18% for halides.", "In small crystals, 680 eV (six tested) or finer grids (five) moved the static energies by 0.6% at most. Another 3 Å on the least vacuum and the mesh's least repeat (eleven) moved them by up to 0.3%, or 2% in SbI3. A larger cell for the vibrations moved six crystals' entropies by up to 1.6%, and their lowest optical modes by up to 7%, but in 39 whose first cell had forces of over 0.04 eV/Å it moved the entropy by up to 6%, and in 17 of those a low mode by 10 to 58%. ", "For a random 30 early molecules of over 35 atoms, a longer search of the gas's shapes, from another seed, gained at most 0.6 kJ/mol (0.3% of the static energy). "], "spin": {"net_unpaired_electrons": "0", "about": "The lowest that was found in r²SCAN, for the molecule in its starting shape. It's held in both phases, with the crystal's molecules parallel.", "others_in_kJ_per_mol_above_it": {"2": 194}}, "sublimation": [{"change": "Ti(C9H20N3)2Cl2, crystal → Ti(C9H20N3)2Cl2, gas", "static_energy_kJ_per_mol": {"rev-vdW-DF2": 163.4, "r²SCAN-D4": 146.4, "r²SCAN+rVV10": 171.8, "PBE0-D4": 135.5, "range": "36.3 kJ/mol, 24% of their mean size"}, "enthalpy_at_298_K_kJ_per_mol_guessed_as_2RT_less": {"rev-vdW-DF2": 158.4, "r²SCAN-D4": 141.4, "r²SCAN+rVV10": 166.9, "PBE0-D4": 130.5, "range": "36.4 kJ/mol, 24% of their mean size"}}], "parts_of_the_first_static_energy_kJ_per_mol": {"parting_the_rigid_molecules_in_rev-vdW-DF2": 173.8, "their_relaxing_in_the_gas_in_rev-vdW-DF2": -10.4, "the_D4_term_of_r²SCAN-D4": 87.1, "the_D4_term_of_PBE0-D4": 137.0}, "in_rev-vdW-DF2": {"mean_bonds_Å": {"relaxed_crystal": {"Ti–Cl": 2.344, "Ti–N": 2.087}, "gas": {"Ti–Cl": 2.3, "Ti–N": 2.1}}, "crystal": {"density_g_per_cm3": 1.296, "short_contacts_between_molecules_Å": {"C···C": 3.21, "H···H": 2.08, "C···H": 2.71}, "space_group": "P2_1/c", "hall_symbol": "-P 2ybc", "cell_Å_and_degrees": [14.141, 11.862, 15.834, 90.0, 117.59, 90.0], "fractional_sites": "Ti 0.7896 0.2997 0.1533; Cl 0.9435 0.3044 0.1348; Cl 0.6755 0.3234 0.9888; N 0.8041 0.0416 0.3103; N 0.7075 0.5767 0.2373; N 0.8560 0.2277 0.2885; N 0.8337 0.4543 0.2211; N 0.7680 0.1272 0.1584; N 0.6745 0.3825 0.1814; C 0.7065 0.9805 0.2887; C 0.8897 0.0237 0.4063; C 0.7842 0.6422 0.3173; C 0.6127 0.6375 0.1715; C 0.9789 0.3247 0.4376; C 0.8544 0.6165 0.1302; C 0.8063 0.0560 0.0329; C 0.6293 0.0185 0.0272; C 0.7941 0.9168 0.1432; C 0.5620 0.4146 0.2649; C 0.5782 0.2268 0.2049; C 0.4768 0.3737 0.0870; C 0.8669 0.2780 0.3768; C 0.9046 0.5428 0.2195; C 0.7495 0.0299 0.0932; C 0.5743 0.3538 0.1847; C 0.8095 0.1273 0.2544; C 0.7360 0.4746 0.2137; H 0.6754 0.0077 0.3379; H 0.7219 0.8889 0.2980; H 0.6456 0.9973 0.2155; H 0.9096 0.9329 0.4148; H 0.8674 0.0499 0.4617; H 0.9610 0.0702 0.4158; H 0.8480 0.5872 0.3673; H 0.7427 0.6791 0.3553; H 0.8205 0.7119 0.2956; H 0.5628 0.5842 0.1108; H 0.6355 0.7131 0.1439; H 0.5649 0.6661 0.2062; H 0.0381 0.2566 0.4692; H 0.0028 0.3781 0.3939; H 0.9805 0.3756 0.4964; H 0.8312 0.5646 0.0658; H 0.9122 0.6810 0.1340; H 0.7825 0.6599 0.1236; H 0.7787 0.1363 0.9948; H 0.7900 0.9880 0.9805; H 0.8930 0.0614 0.0787; H 0.5864 0.9960 0.0678; H 0.5964 0.0983 0.9893; H 0.6139 0.9514 0.9741; H 0.8782 0.9227 0.1975; H 0.7899 0.8566 0.0886; H 0.7479 0.8806 0.1763; H 0.6353 0.4068 0.3331; H 0.4973 0.3732 0.2739; H 0.5414 0.5041 0.2503; H 0.5921 0.1791 0.1521; H 0.5013 0.1994 0.2000; H 0.6413 0.2070 0.2771; H 0.4633 0.4630 0.0660; H 0.4039 0.3424 0.0882; H 0.4876 0.3265 0.0322; H 0.8449 0.2186 0.4182; H 0.8091 0.3480 0.3573; H 0.9747 0.4998 0.2221; H 0.9345 0.5966 0.2836"}, "gas": {"Ti(C9H20N3)2Cl2": {"search": "The learned potential OrbMol-v2 relaxed 72 shaken starts, with any groups turned, and no other isomer tried. DFT relaxed the shape that it has in the crystal's start, and the potential's lowest. The first ended lower, by 3.3 kJ/mol.", "ligand_atoms_at_bonding_distance": "Ti has 2 Cl and 4 N", "dipole_D": 7.17, "structure_Å": "Ti 0.637 0.372 0.292; Cl 2.530 0.325 1.570; Cl 0.916 2.534 -0.491; N 0.557 -2.884 -1.876; N -2.672 1.333 2.118; N 0.288 -1.692 0.186; N -0.472 0.344 2.069; N 1.285 -0.595 -1.442; N -1.453 0.689 0.123; C 0.049 -2.819 -3.231; C 0.704 -4.220 -1.327; C -3.186 0.717 3.324; C -3.135 2.681 1.846; C -0.404 -3.151 2.046; C 0.099 2.194 3.664; C 3.467 0.473 -1.788; C 1.771 0.454 -3.621; C 3.020 -1.651 -2.957; C -3.865 0.258 -0.421; C -2.039 -0.223 -2.033; C -2.602 2.145 -1.549; C -0.801 -2.482 0.732; C -0.102 0.694 3.436; C 2.353 -0.358 -2.452; C -2.492 0.741 -0.924; C 0.719 -1.764 -1.081; C -1.580 0.799 1.449; H -0.972 -3.246 -3.275; H 0.685 -3.393 -3.928; H -0.001 -1.778 -3.567; H 1.406 -4.794 -1.959; H -0.253 -4.774 -1.295; H 1.118 -4.162 -0.313; H -2.840 -0.323 3.389; H -4.290 0.707 3.280; H -2.888 1.256 4.244; H -2.497 3.146 1.086; H -3.065 3.291 2.767; H -4.187 2.706 1.505; H 0.409 -3.879 1.898; H -0.050 -2.390 2.756; H -1.263 -3.678 2.490; H 0.845 2.589 2.958; H 0.460 2.378 4.688; H -0.837 2.758 3.527; H 3.082 1.420 -1.391; H 4.244 0.698 -2.536; H 3.927 -0.086 -0.960; H 1.000 -0.107 -4.171; H 1.324 1.386 -3.243; H 2.568 0.716 -4.335; H 3.343 -2.280 -2.113; H 3.917 -1.372 -3.529; H 2.384 -2.246 -3.622; H -3.776 -0.727 0.066; H -4.541 0.151 -1.284; H -4.332 0.953 0.287; H -1.054 0.077 -2.420; H -2.762 -0.212 -2.864; H -1.969 -1.253 -1.648; H -3.043 2.874 -0.858; H -3.245 2.103 -2.444; H -1.607 2.506 -1.845; H -1.158 -3.231 0.003; H -1.655 -1.805 0.920; H 0.844 0.172 3.638; H -0.838 0.297 4.157"}}}, "run_times": ["r²SCAN single point on a molecule, to choose its spin, in VASP, 2 runs (67 atoms): 56 to 129 s each on 32 vCPUs (AMD EPYC, Intel Xeon).", "rev-vdW-DF2 relaxation of a crystal and its cell in VASP (268 atoms): 2,103 s on 32 vCPUs (AMD EPYC).", "single points on a crystal, up to r²SCAN+rVV10, in VASP (268 atoms): 1,632 s on 32 vCPUs (AMD EPYC).", "single points on a crystal, up to PBE0, in VASP (268 atoms): 6,047 s on 32 vCPUs (Intel Xeon).", "rev-vdW-DF2 single point on a molecule in its crystal's shape, in VASP (67 atoms): 190 s on 32 vCPUs (AMD EPYC).", "a search of a molecule's shapes, with the learned potential OrbMol-v2 (67 atoms): 484 s on 8 vCPUs (Intel Xeon).", "rev-vdW-DF2 relaxation of a molecule in VASP, 2 runs (67 atoms): 863 to 1,295 s each on 32 vCPUs (AMD EPYC).", "single points on a molecule, up to r²SCAN+rVV10, in VASP (67 atoms): 493 s on 32 vCPUs (AMD EPYC).", "single points on a molecule, up to PBE0, in VASP (67 atoms): 299 s on 32 vCPUs (Intel Xeon)."]}